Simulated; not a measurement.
{"formula": "NiRh6Pt", "space_group": "P4/mmm", "property": "magnetic ground state among collinear orders", "method": {"name": "r²SCAN", "program": "dft", "known_error": "On metals of V to Ni other than oxides and halides in our tests, it told rightly whether a magnet has a net moment or is an antiferromagnet in 82 of 96, made strong magnets' net moments 14% too large on average, and gave moments to 13 of 22 that have no magnetic order. Its competing phases and elements may have used any of our builds. Put on one zero, their energies agreed within 0.13 meV per atom in nine of ten, but about one magnetic run in fifty ended in another state."}, "notes": ["The moments are spins alone, and a site's is that within a sphere whose radius is about 0.4 of its atom's shortest bond.", "A label such as Rh1 counts that element's sites, in the structure's order.", "The values with spin–orbit coupling rest on a further run, with no atom moved and the spins started along c. All the others leave it out.", "Moments that are too large can reverse the polarisation's sign, as they do in iron.", "In our tests r²SCAN made most magnetic metals' net moments too large, a few by over half. A weak moment can be several times too large, and even a large one may not be real."], "caution": "Some of these results are doubtful; see the notes after them.", "structure": {"cell": {"a": 3.792, "c": 7.6}, "sites": [["Ni", "1a", 0, 0, 0], ["Rh", "1c", 0.5, 0.5, 0], ["Rh", "1d", 0.5, 0.5, 0.5], ["Rh", "4i", 0, 0.5, 0.2424], ["Pt", "1b", 0, 0, 0.5]], "relaxed_in": "r²SCAN", "starting_structure": "a calculated one from the Alexandria database"}, "values": {"magnetic_order": "ferromagnetic", "kind_of_order_is_decided_in_this_method": true, "net_moment_μB_per_formula_unit": 4.14, "magnetisation_T": 0.44, "site_moments_μB": {"Ni": 1.08, "Rh1": 0.5, "Rh2": 0.44, "Rh3": 0.5, "Pt": 0.3}, "spin_polarisation_at_fermi_level_percent": -3, "with_spin_orbit": {"sizes_of_spin_moments_μB": {"Ni": 1.04, "Rh": {"from": 0.31, "to": 0.46}, "Pt": 0.21}, "net_spin_moment_μB_per_formula_unit": 3.44}, "without_it_on_the_same_k_points": {"sizes_of_spin_moments_μB": {"Ni": 1.05, "Rh": {"from": 0.31, "to": 0.48}, "Pt": 0.23}, "net_spin_moment_μB_per_formula_unit": 3.55}, "list_of_orders": [{"order": "parallel spins", "energy_meV_per_magnetic_atom": 0}, {"order": "no moments", "energy_meV_per_magnetic_atom": 186}]}, "ground_state": {"method": "r²SCAN", "program": "dft", "energy_above_hull_meV_per_atom": 45}, "notes_on_the_results": {"notes": ["By their coarse meshes of k-points, the list's energies can be several meV off.", "The polarisation is averaged over about 0.1 eV, and is negative since it favours the minority spin.", "This is the lowest state found from 11 collinear starts. The list's distances and energies, per Ni, are from rougher runs with fewer k-points, on the structure relaxed from parallel spins. With the two compared states relaxed and with the full k-points, the best other state lies 195 meV per Ni higher. Most of the moment lies outside the spheres of the atoms that count as magnetic, so these energies aren't couplings between those atoms' spins."]}}